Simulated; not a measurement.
{"formula": "PbS", "space_group": "Fm-3m", "property": "the electronic and static permittivities, Born charges and optical vibrations at Γ", "method": {"name": "the dielectric response, starting from the crystal as relaxed in revPBE", "program": "our DFT code", "run_in": "revPBE", "as_run": ["Our DFT code calculated the response to a field and the vibrations at Γ by perturbation theory in revPBE, for the relaxed crystal."], "by_quantity": ["birefringence: revPBE, of the electrons alone, at long wavelengths; in size", "refractive index: revPBE, of the electrons alone, at long wavelengths"], "in_general": "Perturbation theory gives the electronic permittivity and, except in most magnets, the Born charges. Where it can't take the ground state's functional, another stands in. Harmonic vibrations give the ions' part. Against measurements, r²SCAN's electronic permittivity was typically 5% off (HSE06's 2%), at worst 31% high or 66% low, and the top frequency 3%. Across 120 crystals, r²SCAN's static permittivity was typically 4% off below 20, and 21% above. Our DFT code gives the electrons' response and force constants. A repeat uses VASP. Our own scripts take slopes where runs give only forces or Berry phases, impose symmetry and sum rules, find the modes, and apply Gonze and Lee's formulas."}, "notes": ["Our DFT code calculated the response to a field and the vibrations at Γ by perturbation theory in revPBE, for the relaxed crystal."], "caution": "Some of these results are doubtful; see the notes after them.", "values": {"electronic_permittivity": 14.56, "static_permittivity": null, "refractive_index": 3.816, "birefringence": 0, "lowest_optical_vibration_at_Γ_in_cm⁻¹": -1, "highest_vibration_at_Γ_without_the_longitudinal_shift_in_cm⁻¹": -1, "highest_vibration_at_Γ_with_the_longitudinal_shift_in_cm⁻¹": 205}, "structure": {"cell": {"a": 6.062}, "sites": [["Pb", "4a", 0, 0, 0], ["S", "4b", 0.5, 0.5, 0.5]], "relaxed_in": "revPBE", "starting_structure": "a measured one from the Crystallography Open Database"}, "notes_on_the_results": {"notes": ["Electronic permittivity ε∞, with the ions held: 14.56. Well below the gap and above the vibrations, the mean gives a refractive index of 3.816. In revPBE, whose gaps are usually too narrow, the least direct gap is only 0.65 eV, and spin–orbit coupling is left out, so the index and the figures that follow from it may be far off.", "Born charges in e, as means over directions: Pb +4.38, S −4.38.", "The static permittivity is too unsure to count as a result. A polar vibration, at 1i cm⁻¹, is too near zero to tell whether the crystal would distort, since for such a vibration a real frequency under 26 cm⁻¹ can't be told from an imaginary one. From the electrons and the real vibrations alone, the static permittivity would be 14.6.", "Optical vibrations at Γ, without the longitudinal shift, in cm⁻¹: 1i* (×3). Those marked * are infrared-active. With the field that a long polar wave brings, the highest frequency in any direction is 205 cm⁻¹."], "on_the_method": {"caveats": ["In revPBE, whose gaps are usually too narrow, the least direct gap is only 0.65 eV, and spin–orbit coupling is left out, so the index and the figures that follow from it may be far off.", "The static permittivity is too unsure to count as a result. A polar vibration, at 1i cm⁻¹, is too near zero to tell whether the crystal would distort, since for such a vibration a real frequency under 26 cm⁻¹ can't be told from an imaginary one."]}}, "run_times": {"this_calculation": ["Our DFT code, revPBE DFPT Γ-point phonons, permittivity and Born charges with their ground state (2 atoms, 9×9×9 k-mesh, 12×12×12 k-mesh for the field's response in a reduced basis): 26 s on 4 vCPUs (Intel Xeon).", "Our DFT code, revPBE DFPT Γ-point phonons with their ground state (2 atoms, 14×14×14 k-mesh): 14 s on 4 vCPUs (Intel Xeon).", "Together these used 2.7 vCPU-minutes."]}}